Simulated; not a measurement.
{"title": "On NiCl₂(10-14), one Ni atom takes 1 SMe₂", "sort": "ligand addition", "process": "A model of a step in thermal atomic layer etching. Materials and reagents are varied systematically, so this pair needn't be a known or workable etch.", "surface": "NiCl₂(10-14). The reacting atom is one of the top Ni atoms, chosen for its low coordination. It starts with 5 Cl as neighbours, of which no Cl is terminal.", "notation": "Each energy is that of its equation's right side less the left, so it's negative where energy is released. What isn't in square brackets is a gas. SMe₂ is dimethyl sulfide.", "series": [{"series": "On chlorides, heavier halides and chlorinated surfaces, a metal atom takes 1 SMe₂", "what_changes": "the surface", "here": "NiCl₂(10-14)"}, {"series": "On the (10-14) face of a dichloride of the CdCl₂ type, a metal atom takes 1 SMe₂", "what_changes": "the compound", "here": "NiCl₂"}, {"series": "On NiCl₂(10-14), one Ni atom takes 1 of a neutral base", "what_changes": "the ligand", "here": "SMe₂"}, {"series": "On NiCl₂(10-14), one Ni atom takes one SMe₂ after another", "what_changes": "their number", "here": 1}], "method": {"slab": "The slab was cut from the crystal, at r²SCAN+rVV10's lattice, as a stoichiometric and nonpolar one whose ending the learned potential PET-MAD chose. Both its sides were relaxed in r²SCAN+rVV10 before its lowest atoms were held. Its ions start in high spin, all parallel. The searches for lower electronic states keep that order, and no Hubbard U is used. For this record DFT relaxed all but the 18 held atoms of the slab's 72 (Ni₂₄Cl₄₈), in a periodic cell of 12.48 by 12.48 Å at 112° (1.44 nm²) that is 27.5 Å high.", "dft": "Plane-wave PAW DFT in our DFT code, with a cutoff of 570 eV (around which the plane waves fade out), the Γ point alone, Gaussian smearing of 0.02 eV and a dipole correction. Each gas is one molecule in a box, at the same cutoff. Structures were converged on r²SCAN+rVV10's own forces, to 0.03 eV/Å unless a doubt says otherwise, by our optimiser, in which a learned potential only chooses the next point. Each energy is then a single point with a search for lower electronic states, magnetic ones included. The values in HSE06-D3(BJ), rev-vdW-DF2, RPBE and ωB97M-V are such single points on r²SCAN+rVV10's structures, and not those methods' own minima or saddles. RPBE has no dispersion term, so can put a state that dispersion binds, as it does a large adsorbed molecule, far too high.", "search": "Each changed surface was searched with the potential PET-MAD-S 1.6, learned from r²SCAN without spin, with D3(BJ) added, in 144 to 480 relaxations from random starts, short hot dynamics, ligands placed anew and hops of anions. That potential was shown Mg in place of Ni, and Zn for the reacting atom. The lowest forms were then annealed and ranked again by a second learned potential, for further starts. Only forms in which every ligand is whole and bonded to the reacting atom, and no other metal atom has moved by over 1.6 Å, were counted. Those counts include a deeper search, from new starts and with more moves of anions, for the surface without its Ni atom and 2 Cl. The vacancy was also searched without the limit on moves, which gained 0.1 eV at most. Molecules' shapes and spins were searched with the learned potential OrbMol-v2. DFT relaxed the lowest one or few of each, and its own lowest is given. A lower form may exist.", "crystal": "The bulk crystal is NiCl₂ in the space group R-3m, relaxed in r²SCAN+rVV10, with a 7×7×7 mesh of k-points. It starts as a ferromagnet, and its largest moment in μB ends at 1.7 in HSE06-D3(BJ), 1.5 in RPBE, 1.4 in rev-vdW-DF2, 1.6 in r²SCAN+rVV10 and 1.7 in ωB97M-V."}, "known_errors": ["This sort of step hasn't been checked against measurements on surfaces.", "A search with twice the effort and another seed led DFT to a form of one of the changed surfaces over 0.1 eV lower in 11 of 46 repeated cases (by up to 1.33 eV). Those repeats were made without any deeper search. On halides, slabs with 1.5 to 2.1 times the atoms changed 12 cases' energies by 0.076 eV on average (2.1% of their mean size), and by at most 0.22. VASP, on the same structures and where it found the same total moments, changed 26 cases' energies by 0.035 eV on average (1.3% of their mean size), and by at most 0.18. A finer k-mesh changed 24 cases' energies by 0.007 eV on average (0.2% of their mean size), and by at most 0.08.", "With two or more ligands on the atom, one search alone can miss a far lower form. ", "Molecules and crystals passed our check of the changes between like cases, against measured or tabulated enthalpies, which include the vibrations that these energies lack. r²SCAN+rVV10's mean errors, with their shares of the enthalpies' mean size, were 0.17 eV (5%) for 19 sublimations of halides, 0.10 eV (9%) for 13 gaseous dimers and adducts, 0.31 eV (33%) for 9 gas reactions that each exchange two to four F for Cl (half of it from InF₃ alone) and 0.33 eV (35%) for 4 reactions that form gaseous acetylacetonates. In the first two groups its values mostly lie above the enthalpies. On r²SCAN+rVV10's structures the four shares were 4, 8, 50 and 52% in HSE06-D3(BJ); 11, 10, 39 and 46% in rev-vdW-DF2; 43, 42, 41 and 53% in RPBE; 4, 5, 35 and 24% in ωB97M-V.", "Energies are electronic ones, extrapolated to no smearing, with no zero-point, thermal or entropy terms and no spin–orbit coupling. They hold for this slab and coverage, and the slab's size wasn't varied for this case.", "These are differences between minima. No barrier was calculated, nor any decomposition of the ligands, and each gas is the one written molecule, though some would condense or form larger ones."], "values": [{"quantity": "energy to take up the last ligand", "definition": "[the starting surface] + SMe₂ → [the surface with 1 SMe₂ on its Ni atom]", "eV": {"r²SCAN+rVV10": -1.2, "HSE06-D3(BJ)": -1.12, "rev-vdW-DF2": -1.15, "RPBE": -0.39, "ωB97M-V": -1.13}, "agreement": "The 4 methods with dispersion agree on the sign, and span 0.08 eV, or 7% of r²SCAN+rVV10's value. RPBE, without dispersion, has the same sign as r²SCAN+rVV10."}, {"quantity": "energy for the atom to leave with its ligands", "definition": "[the surface with 1 SMe₂ on its Ni atom] → [the surface without its Ni atom and 2 Cl] + NiCl₂(SMe₂)", "eV": {"r²SCAN+rVV10": 3.35, "HSE06-D3(BJ)": 3.25, "rev-vdW-DF2": 2.82, "RPBE": 1.02, "ωB97M-V": 3.47}, "agreement": "The 4 methods with dispersion agree on the sign, and span 0.65 eV, or 19% of r²SCAN+rVV10's value. RPBE, without dispersion, has the same sign as r²SCAN+rVV10."}, {"quantity": "energy for the atom to leave as its plain halide", "definition": "[the starting surface] → [the surface without its Ni atom and 2 Cl] + NiCl₂", "eV": {"r²SCAN+rVV10": 3.42, "HSE06-D3(BJ)": 3.31, "rev-vdW-DF2": 2.75, "RPBE": 1.39, "ωB97M-V": 3.47}, "agreement": "The 4 methods with dispersion agree on the sign, and span 0.72 eV, or 21% of r²SCAN+rVV10's value. RPBE, without dispersion, has the same sign as r²SCAN+rVV10."}, {"quantity": "energy of the whole removal from this site", "definition": "[the starting surface] + SMe₂ → [the surface without its Ni atom and 2 Cl] + NiCl₂(SMe₂)", "eV": {"r²SCAN+rVV10": 2.15, "HSE06-D3(BJ)": 2.13, "rev-vdW-DF2": 1.68, "RPBE": 0.64, "ωB97M-V": 2.34}, "agreement": "The 4 methods with dispersion agree on the sign, and span 0.66 eV, or 31% of r²SCAN+rVV10's value. RPBE, without dispersion, has the same sign as r²SCAN+rVV10."}, {"quantity": "energy of the whole removal from the bulk crystal", "definition": "[one Ni atom's share of the bulk crystal] + SMe₂ → NiCl₂(SMe₂)", "eV": {"r²SCAN+rVV10": 1.34, "HSE06-D3(BJ)": 1.39, "rev-vdW-DF2": 0.96, "RPBE": 0.14, "ωB97M-V": 1.49}, "agreement": "The 4 methods with dispersion agree on the sign, and span 0.53 eV, or 40% of r²SCAN+rVV10's value. RPBE, without dispersion, has the same sign as r²SCAN+rVV10."}], "states": {"about": "All of these are r²SCAN+rVV10's, unless a key names another method. An atom's number is its place in the cell, and a bonded neighbour is any atom within about 1.3 times the sum of the covalent radii. Atoms' moments are Hirshfeld's. A slab's gap and edges are those of the whole thin slab at its k-points, surface states and underside included, so they aren't the material's own. Where a molecule has no bound empty level, its LUMO is a state of its box. The dipole is the whole cell's, and is positive where its positive end is on top. Numbers differ from state to state. Positions are those of the reacting atom, its ligands and their bonded neighbours, or of the atoms around a vacancy, with the vacuum along +z.", "each": [{"state": "the starting surface", "formula": "Ni₂₄Cl₄₈", "bonded_neighbours_Å": {"Ni23": "Cl61 2.30, Cl66 2.30, Cl48 2.32, Cl58 2.41, Cl57 2.41"}, "bonds_that_tie_it_to_the_surface_Å": {"Ni23": [2.3, 2.3, 2.32, 2.41, 2.41]}, "bader_charges_e": {"Ni23": 1.11}, "moments_muB": {"cell": 48.0, "Ni23": 1.62, "sizes on the other Ni": "1.59 to 1.62"}, "gap_eV": {"r²SCAN+rVV10": 1.77, "HSE06-D3(BJ)": 3.66}, "band_edges_from_the_vacuum_eV": {"r²SCAN+rVV10": {"highest_filled": -6.74, "lowest_empty": -4.97}, "HSE06-D3(BJ)": {"highest_filled": -7.54, "lowest_empty": -3.88}}, "dipole_e_Å": 0.0, "positions_Å": "Ni23 9.66 1.98 13.49; Cl48 9.74 2.10 11.17; Cl57 9.17 4.34 13.56; Cl58 12.03 2.41 13.56; Cl61 10.26 -0.20 13.86; Cl66 7.41 1.73 13.87"}, {"state": "the surface with 1 SMe₂ on its Ni atom", "formula": "Ni₂₄C₂H₆SCl₄₈", "other_starts_relaxed_by_dft_lie_higher_by_eV": [0.0, 0.02, 0.03], "bonded_neighbours_Å": {"Ni23": "Cl66 2.36, Cl61 2.36, Cl57 2.45, Cl58 2.46, Cl48 2.48, S73 2.38"}, "bonds_that_tie_it_to_the_surface_Å": {"Ni23": [2.36, 2.36, 2.45, 2.46, 2.48]}, "ligands'_bonds_to_metal_atoms_Å": ["SMe₂: S73–Ni23 2.38"], "rise_from_its_starting_place_Å": 0.25, "bader_charges_e": {"Ni23": 1.07, "S73": 0.04, "sum over the ligands": 0.18}, "moments_muB": {"cell": 48.0, "Ni23": 1.56, "sizes on the other Ni": "1.59 to 1.62"}, "gap_eV": {"r²SCAN+rVV10": 1.65, "HSE06-D3(BJ)": 3.46}, "band_edges_from_the_vacuum_eV": {"r²SCAN+rVV10": {"highest_filled": -5.86, "lowest_empty": -4.21}, "HSE06-D3(BJ)": {"highest_filled": -6.61, "lowest_empty": -3.15}}, "dipole_e_Å": 0.68, "positions_Å": "Ni23 9.67 2.01 13.74; Cl48 9.74 2.10 11.26; Cl57 9.13 4.39 13.55; Cl58 12.09 2.40 13.56; Cl61 10.30 -0.27 13.76; Cl66 7.33 1.73 13.77; S73 9.85 2.05 16.11; C74 8.84 3.40 16.72; C75 8.86 0.66 16.69; H76 7.83 3.33 16.30; H77 8.80 3.35 17.81; H78 9.31 4.33 16.41; H79 9.36 -0.25 16.37; H80 8.82 0.70 17.78; H81 7.86 0.71 16.26"}, {"state": "SMe₂", "formula": "C₂H₆S", "bader_charges_e": {"S1": 0.01}}, {"state": "the surface without its Ni atom and 2 Cl", "formula": "Ni₂₃Cl₄₆", "other_starts_relaxed_by_dft_lie_higher_by_eV": [0.0, 1.11], "bonded_neighbours_Å": {"Cl47": "Ni19 2.32, Ni16 2.32", "Cl57": "Ni23 2.20, Ni19 2.41", "Cl56": "Ni22 2.20, Ni16 2.41", "Ni23": "Cl57 2.20, Cl59 2.24, Cl60 2.29, Cl58 2.30", "Ni22": "Cl56 2.20, Cl63 2.24, Cl54 2.29, Cl45 2.29", "Cl59": "Ni23 2.24, Ni17 2.34", "Ni21": "Cl52 2.36, Cl53 2.37, Cl55 2.38, Cl58 2.40, Cl33 2.40, Cl60 2.44", "Ni17": "Cl61 2.29, Cl33 2.32, Cl59 2.34, Cl48 2.39, Cl60 2.41"}, "moments_muB": {"cell": 46.0, "sizes on the other Ni": "1.59 to 1.64"}, "gap_eV": {"r²SCAN+rVV10": 1.41, "HSE06-D3(BJ)": 3.27}, "dipole_e_Å": 0.2, "positions_Å": "Ni17 15.47 -1.84 13.50; Ni21 15.00 0.59 11.11; Ni22 6.77 4.25 13.47; Ni23 12.85 0.17 13.47; Cl47 9.73 2.09 11.12; Cl56 8.97 4.28 13.61; Cl57 12.05 2.21 13.61; Cl59 13.18 -2.00 13.97"}, {"state": "NiCl₂(SMe₂)", "formula": "NiC₂H₆SCl₂", "other_starts_relaxed_by_dft_lie_higher_by_eV": [0.0, 0.29, 0.37], "bonded_neighbours_Å": {"Ni1": "Cl3 2.11, Cl2 2.11, S4 2.27"}, "bader_charges_e": {"Ni1": 0.95, "Cl2": -0.59, "Cl3": -0.59, "S4": 0.05}, "moments_muB": {"molecule": 2.0, "Ni1": 1.53, "Cl2": 0.16, "Cl3": 0.16, "S4": 0.12}, "homo_lumo_gap_eV": {"r²SCAN+rVV10": 1.57, "HSE06-D3(BJ)": 3.45}, "positions_Å": "Ni1 8.30 9.07 6.72; Cl2 9.42 10.84 6.41; Cl3 6.51 7.96 6.69; S4 9.79 7.66 7.68; C5 8.86 6.77 8.94; C6 10.84 8.70 8.72; H7 8.33 7.46 9.59; H8 8.13 6.15 8.41; H9 9.54 6.14 9.51; H10 11.51 8.06 9.29; H11 10.23 9.31 9.38; H12 11.40 9.34 8.05"}, {"state": "NiCl₂", "formula": "NiCl₂", "bonded_neighbours_Å": {"Ni1": "Cl3 2.04, Cl2 2.04"}, "bader_charges_e": {"Ni1": 0.99, "Cl3": -0.49}, "moments_muB": {"molecule": 2.0, "Ni1": 1.55, "Cl2": 0.22, "Cl3": 0.22}}]}, "run_times": ["r²SCAN+rVV10 relaxation in our DFT code, with the learned potential PET-MAD choosing the steps, 11 runs (69 to 81 atoms): 149 to 637 s each on 16 vCPUs (AMD EPYC, Intel Xeon).", "r²SCAN+rVV10 single point in our DFT code, with a search for lower electronic states, 11 runs (69 to 81 atoms): 85 to 208 s each on 16 vCPUs (AMD EPYC, Intel Xeon).", "search for low forms with the learned potential PET-MAD and D3(BJ), 3 runs (69 to 81 atoms): 716 to 843 s each on 16 vCPUs (AMD EPYC, Intel Xeon).", "search for low forms with the learned potential PET-MAD and D3(BJ), 3 runs (69 to 72 atoms): 618 to 865 s each on 32 vCPUs (AMD EPYC, Intel Xeon).", "rev-vdW-DF2 single point in our DFT code, with a search for lower electronic states, 4 runs (69 to 81 atoms): 76 to 119 s each on 16 vCPUs (AMD EPYC).", "RPBE single point in our DFT code, with a search for lower electronic states, 4 runs (69 to 81 atoms): 42 to 64 s each on 16 vCPUs (AMD EPYC).", "HSE06-D3(BJ) single point in our DFT code, with a search for lower electronic states, 3 runs (69 to 72 atoms): 21 to 25 s each on one H200.", "ωB97M-V single point in our DFT code, with a search for lower electronic states, 3 runs (69 to 72 atoms): 49 to 63 s each on one H200.", "anneals by molecular dynamics, and relaxations with a learned potential, and not DFT, 3 runs (69 to 81 atoms): 95 to 121 s each on one shared H100.", "HSE06-D3(BJ) single point in our DFT code, with a search for lower electronic states (81 atoms): 1,432 s on 16 vCPUs (Intel Xeon).", "ωB97M-V single point in our DFT code, with a search for lower electronic states (81 atoms): 2,509 s on 16 vCPUs (Intel Xeon).", "search for a molecule's low forms with the learned potential OrbMol-v2, 3 runs (3 to 12 atoms): 12 to 24 s each on 8 vCPUs (AMD EPYC, Intel Xeon).", "r²SCAN+rVV10 relaxation of a molecule in our DFT code, with the learned potential OrbMol-v2 choosing the steps, 6 runs (3 to 12 atoms): 17 to 211 s each on 16 vCPUs (AMD EPYC, Intel Xeon).", "r²SCAN+rVV10 single point of a molecule in our DFT code, with a search for lower electronic states, 4 runs (3 to 12 atoms): 41 to 569 s each on 8 vCPUs (AMD EPYC, Intel Xeon).", "rev-vdW-DF2 single point of a molecule in our DFT code, with a search for lower electronic states, 2 runs (3 to 9 atoms): 22 to 54 s each on 8 vCPUs (AMD EPYC).", "RPBE single point of a molecule in our DFT code, with a search for lower electronic states, 2 runs (3 to 9 atoms): 12 to 25 s each on 8 vCPUs (AMD EPYC).", "HSE06-D3(BJ) single point of a molecule in our DFT code, with a search for lower electronic states (9 atoms): 29 s on 8 vCPUs (AMD EPYC).", "ωB97M-V single point of a molecule in our DFT code, with a search for lower electronic states (9 atoms): 81 s on 8 vCPUs (AMD EPYC).", "r²SCAN+rVV10 single point of a molecule in our DFT code, with a search for lower electronic states, 2 runs (12 atoms): 102 to 170 s each on 16 vCPUs (AMD EPYC, Intel Xeon).", "rev-vdW-DF2 single point of a molecule in our DFT code, with a search for lower electronic states (12 atoms): 57 s on 16 vCPUs (AMD EPYC).", "RPBE single point of a molecule in our DFT code, with a search for lower electronic states (12 atoms): 45 s on 16 vCPUs (Intel Xeon).", "HSE06-D3(BJ) single point of a molecule in our DFT code, with a search for lower electronic states (12 atoms): 168 s on 16 vCPUs (Intel Xeon).", "ωB97M-V single point of a molecule in our DFT code, with a search for lower electronic states (12 atoms): 311 s on 16 vCPUs (AMD EPYC).", "HSE06-D3(BJ) single point of a molecule in our DFT code, with a search for lower electronic states (3 atoms): 13 s on one H200.", "ωB97M-V single point of a molecule in our DFT code, with a search for lower electronic states (3 atoms): 22 s on one H200.", "r²SCAN+rVV10 single point of the bulk crystal in our DFT code, with a search for lower electronic states (3 atoms): 4 s on 16 vCPUs (AMD EPYC).", "rev-vdW-DF2 single point of the bulk crystal in our DFT code, with a search for lower electronic states (3 atoms): 5 s on 16 vCPUs (AMD EPYC).", "RPBE single point of the bulk crystal in our DFT code, with a search for lower electronic states (3 atoms): 4 s on 16 vCPUs (AMD EPYC).", "HSE06-D3(BJ) single point of the bulk crystal in our DFT code, with a search for lower electronic states (3 atoms): 46 s on 16 vCPUs (AMD EPYC).", "ωB97M-V single point of the bulk crystal in our DFT code, with a search for lower electronic states (3 atoms): 14 s on one H200."]}